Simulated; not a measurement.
{"formula": "C14H10Br2Cu2N4", "space_group": "C2/c", "property": "doping limits", "method": {"name": "r²SCAN+rVV10 supercells of the charged native defects, at one k-point, corrected for their size, and set against HSE06's band edges", "program": "VASP 6.6.1, with our DFT code for the band edges and the permittivity, and pydefect 0.10.1 for the correction", "known_error": "Where two crystals' limits differed by 0.75 eV or more, the one with the lower value had reached the higher measured carrier density in 26 of 26 p-type pairs, mostly against three oxides, and 36 of 47 n-type ones, and in wide gaps the limits can be too hopeful by 0.7 eV or more."}, "notes": ["A limit is the Fermi level at which the first of these native defects costs nothing, and says nothing of whether a dopant dissolves or is shallow. The growth may be as rich in Br as the element is at 0 K, and isn't limited by the hot gas.", "The remaining notes are on the crystal's structure and ground state.", "r²SCAN binds monovalent Cu in halides too weakly against divalent Cu and the metal, by 0.3 to 0.5 eV for each Cu atom in our tests against measurement. So it makes the real CuCl, CuBr and CuI unstable, and halides with less Cu too stable.", "r²SCAN+rVV10 puts Cu's and Ag's filled d levels too high, so such a compound's gap is typically 0.6 to 1.1 eV too narrow, and can close."], "caution": "Some of these results are doubtful; see the notes after them.", "values": {"host_band_gap_eV": 1.71, "p_type_limit_above_valence_band_eV": null, "n_type_limit_below_conduction_band_eV": 0.02, "growth_for_these_limits": "the one that needs the least gas", "are_only_lower_bounds": true}, "structure": {"cell": {"a": 10.616, "b": 16.894, "c": 9.164, "beta": 112.8}, "sites": [["Cu", "8f", 0.02, 0.1578, 0.1233], ["C", "8f", 0.0017, 0.0735, 0.8263], ["C", "8f", 0.0206, 0.2098, 0.8331], ["C", "8f", 0.0727, 0.2777, 0.9394], ["C", "8f", 0.1266, 0.3252, 0.1937], ["C", "8f", 0.1272, 0.3452, 0.8986], ["C", "8f", 0.1727, 0.3963, 0.1576], ["C", "8f", 0.1733, 0.4062, 0.0072], ["N", "8f", 0.0194, 0.1408, 0.9076], ["N", "8f", 0.0735, 0.268, 0.0862], ["H", "8f", -0.0045, 0.0185, 0.884], ["H", "8f", 0.1308, 0.3131, 0.3117], ["H", "8f", 0.1349, 0.3496, 0.7846], ["H", "8f", 0.2095, 0.4423, 0.2465], ["H", "8f", 0.2132, 0.4601, 0.9774], ["Br", "8f", 0.1952, 0.1108, 0.3757]], "relaxed_in": "r²SCAN+rVV10", "starting_structure": "a measured one from the Crystallography Open Database"}, "ground_state": {"method": "r²SCAN+rVV10", "program": "our DFT code", "energy_above_hull_meV_per_atom": 246, "magnetic_order": "none"}, "notes_on_the_results": {"notes": ["The limits are from vacancies of Cu, C, N, H and Br; the vacancy of a whole C₁₄N₄H₁₀ group; interstitial Cu, C, N, H and Br; the antisites Cu on C, Cu on N, Cu on H, Cu on Br, C on Cu, C on N, C on H, C on Br, N on Cu, N on C, N on H, N on Br, H on Cu, H on C, H on N, H on Br, Br on Cu, Br on C, Br on N and Br on H. Of the sites of C and H, only three each were calculated. Net charges are in brackets, with any spin. The elements' usual charges are no guide here, so each is taken with its electrons paired at growing charges of both signs, up to one that is too great for it, and beyond 4 only as far as its ions' full charges lead. Unpaired electrons are tried where one of those states has a level for them. A listed state needn't be the defect's stable one anywhere in the gap, and at a high charge may include carriers that the host traps beside it. A defect that rebuilds its bonds in a way that wasn't calculated may cost less, which would make a limit too hopeful. No group was calculated as an interstitial. The supercell has 128 atoms, and its images lie 10.6 Å apart. There, at one mean-value k-point, away from Γ, VASP relaxed 433 defect structures with PBEsol, and then, with r²SCAN+rVV10, each defect's best at each charge that it held. A relaxation stops, often at its first step in the second functional, once it is predicted to gain under 4 meV more in the first or 8 meV in the second, and that gain is counted. One that runs out of steps may have up to 50 meV left. The size correction (after Kumagai and Oba) uses a static permittivity of 3.6 to 6.6 by axis.", "Aligned by the mean electrostatic potential, HSE06's valence-band top lies 0.71 eV below r²SCAN+rVV10's, and its conduction-band bottom 0.24 eV above r²SCAN+rVV10's, whose gap is 0.77 eV with the supercell's settings. The chemical potentials are bounded by the crystal's competing phases, calculated in our DFT code with r²SCAN+rVV10 at 0 K, and by H₂ and N₂ at 1000 K and 1 bar, with free energies from CODATA and the NIST-JANAF tables. Any lower form of its own formula is ignored. These energies put the crystal 246 meV per atom above its competing phases of other formulas, so it is taken as level with them, which narrows the chemical potentials' range or fixes them. No growth is in equilibrium with so unstable a crystal. Its own atoms' chemical potentials are on average 0.25 eV higher than those that are used, and one element's may be many times that, which could shift a limit either way.", "p-type limit: not settled, since a calculation gave no energy for the C₁₄N₄H₁₀ vacancy (2+), C on Cu (+), C on Cu (3+), C on Br (3+), N on Cu (2+) and H on N (2+), which might pin first. The structures that did settle put it at −0.38 eV or more, counted from the valence-band top into the gap. Only with the Fermi level at that value would the Br vacancy (+) cost nothing. This is with chemical potentials, counted from the elements at 0 K, of 0.00 eV for Cu, 0.00 eV for C, 0.00 eV for N, −0.58 eV for H and −1.29 eV for Br, in equilibrium with elemental C, elemental Cu, solid NH₄Br from the Materials Project and solid C₃H₆N₆. By these energies the crystal can't form from H₂ and N₂ at 1000 K and 1 bar (−0.71 eV for H and −1.03 eV for N), so the growth that needs the least of those gases is taken, whether or not it is the best. For p-type doping it is usually the worst.", "In that growth, with the Fermi level at the valence-band top, the formation energies, in the order in which the donors would pin it, are 0.38 eV for the Br vacancy (+), 0.49 eV for interstitial H (+), 1.01 eV for N on C (+), 1.18 eV for interstitial Cu (+), 2.00 eV for the H vacancy (+), 3.68 eV for C on H (+) and 5.38 eV for Br on C (+). For Cu on C (+), C on Br (+) and a lower form of Br on C (+) there is only a rough estimate from PBEsol, by which each would pin the Fermi level later. Around the Br vacancy (+), its 2 nearest Cu (at first 2.42 to 2.47 Å away) move about 0.6 Å outwards, and its 2 nearest H (at first 2.81 to 2.87 Å away) move about 0.05 Å inwards.", "n-type limit: 0.02 eV, counted from the conduction-band bottom into the gap. With the Fermi level there, the N vacancy (−) costs nothing. By HSE06's edges that is too near the edge to tell whether n-type doping is hindered. This is in the same growth.", "In that growth, with the Fermi level at the conduction-band bottom, the formation energies, in the order in which the acceptors would pin it, are −0.02 eV for the N vacancy (−), 0.23 eV for the Cu vacancy (−), 0.49 eV for the C vacancy (2−), 0.32 eV for H on Cu (−, spin 1/2), 0.43 eV for N on C (−), 0.48 eV for interstitial H (−), 1.14 eV for H on Cu (2−), 0.61 eV for N on H (−, spin 1/2), 1.25 eV for N on H (2−), 0.77 eV for interstitial Br (−), 0.91 eV for C on N (−), 1.09 eV for H on C (−), 1.18 eV for Br on C (−), 1.46 eV for the H vacancy (−), 1.81 eV for C on Cu (−), 4.27 eV for interstitial C (2−), 4.27 eV for N on Br (2−), 4.76 eV for N on Cu (2−), 4.82 eV for Cu on N (2−), 2.52 eV for Cu on C (−), 2.58 eV for interstitial Cu (−), 3.23 eV for C on H (−), 3.24 eV for interstitial C (−, spin 1/2), 3.27 eV for N on Br (−, spin 1/2), 3.93 eV for N on Cu (−, spin 1/2) and 5.46 eV for interstitial N (−). Where a defect costs more at a greater charge, by these energies it never takes that charge with the Fermi level in the gap. For a lower form of the H vacancy (−), a lower form of interstitial C (2−), a lower form of interstitial N (−), a lower form of Cu on C (−), C on Br (−), a lower form of H on C (−), H on N (2−), Br on Cu (2−), a lower form of Br on C (−) and Br on N (2−) there is only a rough estimate from PBEsol, by which each would pin the Fermi level later. Around the N vacancy (−), one H atom nearby moves 1.7 Å towards the site, and then has 1 C at 1.09 Å, and two C have formed a bond of 1.42 Å.", "The Cu vacancy (+), the C vacancy (2+), the C vacancy (+), the N vacancy (+), the H vacancy (3+), the H vacancy (2+), the Br vacancy (3+), the C₁₄N₄H₁₀ vacancy (4+), interstitial Cu (3+), interstitial C (2+), interstitial C (+), interstitial N (+), interstitial H (3+), interstitial H (2+), interstitial Br (+), Cu on C (3+), Cu on N (2+), Cu on N (+), Cu on H (2+), Cu on H (+), Cu on Br (2+), Cu on Br (+), C on N (+), C on H (3+), C on Br (5+), N on Cu (4+), N on C (3+), N on C (2+), N on H (2+), N on H (+), N on Br (2+), N on Br (+), H on Cu (2+), H on Cu (+), H on C (+), H on N (4+), H on N (3+), H on Br (2+), H on Br (+), Br on Cu (2+), Br on Cu (+), Br on C (3+), Br on C (2+), Br on N (2+), Br on N (+), Br on H (2+) and Br on H (+) are left out, since each doesn't hold that charge here, and takes electrons from the valence band or from distant atoms. The Cu vacancy (3−), the Cu vacancy (2−), the C vacancy (4−), the C vacancy (3−), the N vacancy (3−), the N vacancy (2−), the H vacancy (3−), the H vacancy (2−), the Br vacancy (−), the C₁₄N₄H₁₀ vacancy (2−), interstitial Cu (3−), interstitial Cu (2−), interstitial C (4−), interstitial C (3−), interstitial N (3−), interstitial N (2−), interstitial H (3−), interstitial H (2−), interstitial Br (3−), interstitial Br (2−), Cu on C (3−), Cu on C (2−), Cu on N (4−), Cu on N (−), Cu on N (3−), Cu on H (2−), Cu on H (−), Cu on Br (2−), Cu on Br (−), C on Cu (3−), C on Cu (2−), C on N (3−), C on N (2−), C on H (3−), C on H (2−), C on Br (3−), C on Br (2−), N on Cu (4−), N on Cu (3−), N on C (3−), N on C (2−), N on H (4−), N on H (3−), N on Br (4−), N on Br (3−), H on Cu (4−), H on Cu (3−), H on C (3−), H on C (2−), H on N (4−), H on N (3−), H on Br (2−), H on Br (−), Br on Cu (4−), Br on Cu (3−), Br on C (3−), Br on C (2−), Br on N (4−), Br on N (3−), Br on H (2−) and Br on H (−) are left out, since each doesn't hold that charge here, and gives electrons to the conduction band or to distant atoms. Cu on C (2+), C on H (2+) and C on Br (4+) are left out, since each gave no energy, so a limit may in truth lie deeper in the gap. Whether a defect holds a charge was tested only in PBEsol or r²SCAN, so a state that is left out might be held with the Fermi level between r²SCAN's band edge and HSE06's. The n-type limit lies beyond r²SCAN's own band edge, so such a state could pin the Fermi level sooner. One of the runs for each of the C vacancy (2+), interstitial Cu (3+), interstitial C (2+), interstitial N (+), interstitial H (+), interstitial H (3+), interstitial Br (+), Cu on C (+), Cu on C (3+), Cu on N (2+), Cu on H (2+), C on H (+), C on H (3+), C on Br (5+), N on Cu (4+), N on C (3+), N on Br (2+), H on Cu (2+), H on C (+), H on N (4+), Br on Cu (2+), Br on C (+), Br on C (3+), Br on N (2+), Br on H (2+) and Br on C (3−) gave no usable energy, so a cheaper form may have been missed. A hole or an electron in a wide orbital that is made of a band's own states is taken to move with that band's edge from r²SCAN to HSE06. The formation energies above include that change, which is 1.41 eV for N on C (+), 0.47 eV for interstitial Cu (−), 0.47 eV for interstitial C (2−), 0.47 eV for Cu on N (2−), 0.47 eV for N on C (−), 0.47 eV for N on Br (2−), 0.24 eV for N on Br (−, spin 1/2), 0.47 eV for H on Cu (2−) and 0.24 eV for H on Cu (−, spin 1/2)."]}, "run_times": {"this_property": ["Our DFT code, r²SCAN single point, 2 runs (64 atoms): 14 s (18 k-points) and 19 s (60 k-points) on 16 vCPUs (AMD EPYC).", "Our DFT code, r²SCAN single point with band energies, 3 runs (64 atoms): from 16 s (36 k-points, bands at 6 k-points) to 35 s (36 k-points, bands at 72 k-points) on 16 vCPUs, summing to 73 s.", "Our DFT code, HSE06 single point with band energies (64 atoms, 18 k-points, bands at 1 k-point): 6.3 min on 32 vCPUs (Intel Xeon).", "Our DFT code, r²SCAN DFPT Γ-point phonons, permittivity and Born charges with their ground state (64 atoms, 60 k-points, further k-points of its own for the field's response): 34 min on 16 vCPUs (Intel Xeon).", "pydefect, finite-size charge corrections, 404 runs: 2 to 7 s each on 4 vCPUs, summing to 16 min.", "Its runs, timed or not, include those on the perfect crystal, and any on an element, but not those behind its hull of competing phases."]}}